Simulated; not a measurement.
{"formula": "La2OSeF2", "space_group": "R-3m", "property": "point defect", "of": {"defect": "Mg on La's site", "site": ["La", "6c", 0, 0, 0.2934]}, "method": {"name": "r²SCAN supercell at one k-point, searched from several starting structures in PBEsol, corrected for its size, and set against HSE06's band edges", "program": "VASP 6.6.1, with our DFT code for the band edges and the permittivity, and pydefect 0.10.1 for the correction", "known_error": "Twenty-four acceptors' levels were 0.26 eV from measured ones on average, and mostly too deep; formation energies were 0.5 eV off for Schottky and Frenkel pairs, nearly all in halides, and a like calculation of neutral oxygen vacancies was 0.8 eV off."}, "notes": ["Charges from +1 to −1 were calculated, in a supercell of 84 atoms whose images lie 11.0 Å apart. There, at one mean-value k-point, away from Γ, VASP relaxed nine defect structures with PBEsol, and then, with r²SCAN, the best at each charge that the defect held. A relaxation stops, often at its first step in the second functional, once it is predicted to gain under 4 meV more in the first or 8 meV in the second, and that gain is counted. One that runs out of steps may have up to 50 meV left. The size correction (after Kumagai and Oba) uses a static permittivity of 15.7 to 15.9 by axis. Of two sites it is on the one that is lowest at a charge of −1, by 0.40 eV in PBEsol. Its other charges were started only there, and on another site its levels may differ.", "Only the nearest neighbours are listed, so longer bonds may be left out.", "The remaining notes are on the crystal's structure and ground state.", "The gap in r²SCAN is typically 20 to 30% too narrow, by our tests."], "caution": "Some of these results are doubtful; see the notes after them.", "structure": {"cell": {"a": 4.154, "c": 44.643}, "sites": [["La", "6c", 0, 0, 0.1332], ["La", "6c", 0, 0, 0.2934], ["O", "6c", 0, 0, 0.1862], ["Se", "6c", 0, 0, 0.4207], ["F", "6c", 0, 0, 0.0358], ["F", "6c", 0, 0, 0.348]], "relaxed_in": "r²SCAN", "starting_structure": "a calculated one from the Open Quantum Materials Database"}, "values": {"stable_charges": null, "transition_levels": null, "formation_energy_with_fermi_level_at_valence_band_top_eV": null, "formation_energy_with_fermi_level_in_mid_gap_eV": null}, "ground_state": {"method": "r²SCAN", "program": "our DFT code", "energy_above_hull_meV_per_atom": 16, "magnetic_order": "none"}, "notes_on_the_results": {"notes": ["The band edges are HSE06's, by our DFT code, 3.8 eV apart. Aligned by the mean electrostatic potential, HSE06's valence-band top lies 0.31 eV below r²SCAN's, and its conduction-band bottom 0.37 eV above r²SCAN's, whose gap is 3.08 eV with the supercell's settings. Unless it is said below, a deep level stays put while those edges move, so its depth changes by that edge's shift.", "The defect's levels aren't settled, since at a charge of +1 a run didn't finish or didn't settle.", "The study goes on without counting those runs of the defect, so none of the numbers below is settled. That leaves no calculated state at a charge of +1, though one there may be stable. It may lie far lower, so any formation energy below may be far too high, and any charge beyond those that were calculated is a guess. As the Fermi level rises through the gap, the defect's charge goes from 0 to −1. (0/−1) lies 0.65 eV above the valence-band top and 3.11 eV below the conduction-band bottom: its hole traps itself on a single Se (one with 5 La neighbours). That comes from the closed shell's own orbital, counted from the band edge, which avoids the self-interaction that spreads such a carrier. This level moves with that edge, so HSE06's shift is no part of its depth.", "At a charge of −1, it has 7 F at 1.97 to 2.73 Å, where La had 7 F at 2.41 to 2.65 Å and 3 Se at 3.20 Å (of which 3 Se are now 3.52 Å away), and lies 0.3 Å off the site. At a charge of 0 the defect has the trapped hole. 53% of its orbital is on one Se, with 21% in all on two more Se nearby. The first Se's 5 bonds to La, of 3.06 to 3.14 Å, lengthen by between 0.04 and 0.11 Å.", "Formation energy, not settled: 1.37 eV with the Fermi level in mid-gap (2.60 eV at the valence-band top and −0.51 eV at the conduction-band bottom), under the conditions of growth that favour the defect most, with chemical potentials, counted from the elements at 0 K, of −2.98 eV for Mg and −5.30 eV for La, in equilibrium with solid La₂O₂Se from the Materials Project, solid MgO from the Materials Project and solid La₄O₄Se₃ from the Materials Project. Where the energy is below zero, the defect would form until it had moved the Fermi level. These energies put the crystal 2 meV per atom above its competing phases of other formulas, which is within the functional's error, so it is taken as level with them, which narrows the chemical potentials' range or fixes them.", "At a charge of 0 the defect can capture an electron from the conduction-band bottom, which frees 3.11 eV. Its luminescence isn't settled, since its levels aren't, so these numbers are only for information. The atoms then move, by 2.8 amu^½ Å in mass-weighted distance, and give 0.56 eV to phonons, so the emission peaks at 2.55 eV. Of that relaxation, 0.24 eV is the correction for the cell's size, mostly for the ions' polarisation beyond it. The motion and its forces are only those within the cell. By the forces that set off that motion, the phonons' mean energy is 39 meV, and so the Huang–Rhys factor is 14. That makes the band 0.35 eV wide at half its height in the cold, and 0.44 eV at 300 K. The two states' parabolas cross 2.9 eV up, which is the classical barrier to capture without light. Any error in HSE06's gap passes into these energies.", "At a charge of +1 at least one starting structure didn't settle, or rearranged the whole cell, and is left out. Much of the conduction-band bottom lies on La, whose 4f levels r²SCAN misplaces, so the defect's levels are less sure than usual. Not every starting structure settled in the search for a distortion that traps a hole at a charge of −1, so a lower state at a charge of 0 may have been missed.", "The remaining notes are on the crystal's structure and ground state.", "The crystal lies 16 meV per atom above another structure of this formula, one from OQMD in space group P6_3/m."]}, "run_times": {"this_property": ["Our DFT code, r²SCAN single point (12 atoms, 49 k-points): 5 s on 4 vCPUs (AMD EPYC).", "Our DFT code, HSE06 single point with band energies (12 atoms, 25 k-points, bands at 3 k-points): 45 s on 16 vCPUs (AMD EPYC).", "Our DFT code, r²SCAN single point with band energies (12 atoms, 100 k-points, bands at 4 k-points): 11 s on 4 vCPUs (AMD EPYC).", "Our DFT code, r²SCAN DFPT Γ-point phonons, permittivity and Born charges with their ground state (12 atoms, 49 k-points, further k-points of its own for the field's response): 29 s on 16 vCPUs (AMD EPYC).", "pydefect, finite-size charge corrections, 17 runs: 2 to 6 s each on 4 vCPUs, summing to 50 s.", "Its runs, timed or not, include those on the perfect crystal, and any on an element, but not those behind its hull of competing phases."]}}